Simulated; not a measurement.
{"what": "The least recoil energy that knocks O off a surface, as in sputtering and in the ion step of plasma atomic layer etching", "surface": "fluorinated α-Al₂O₃(1-102), with 8.2 terminal F and 8.2 bridging F per nm²", "kick": "It's given to the O atom, along the outward normal.", "series": "Other records change the material, its ending, the modifier, its coverage, the kicked atoms or the angle.", "method": "Born–Oppenheimer molecular dynamics in plane-wave PAW DFT, with r²SCAN in VASP, a cutoff of 400 eV and no dipole correction. It has Γ alone, Gaussian smearing of 0.08 eV, whose free energy it follows, and the PAW files Al, F and O.", "search": "The kicked atoms are given one common velocity, and the rest start still, at 0 K. Velocity Verlet moves them on VASP's forces, with no thermostat and a time step that keeps each move under about 0.1 Å. As bonds stretch, the electrons are solved again from spin-polarised starts, and a lower state is taken. A trial near the threshold then goes back to about where that state became the lower. The energy that it still gains is added to the outward motion of the kicked atoms and their ligands. A trial ends once the leading atom has turned back, or has come clear, with whatever it carries, by 2.5 Å more than the covalent radii's sum and at least 4 Å, or by 0.8 Å less once it's over the whole slab and pulled by under 0.2 eV/Å. One that does neither in 1.6 ps or 700 steps, or that nears the slab's next image, counts as not leaving. One that is clear counts as leaving if it has energy to spare. That is its kinetic energy along the normal, less the binding that remains and the numerical drift of the total energy, of which a hot molecule, or one with atoms that weren't kicked, is charged only its rise's share. The binding comes from the slab and the fragment calculated apart, each neutral and as it stands. Kicks are tried until one that takes it off and one that doesn't lie within 6%. That assumes that a stronger kick never does less, which can fail where the atom runs into others or can take them with it. Where that seemed likely, a weaker kick was tried too.", "limits": "This is one site and one direction, and counts only the first flight. What leaves is taken to be neutral, and the electrons stay in their lowest state that was found. Their total spin is free to change, which a real flight may be too quick for, and would then cost more. There are no vibrations, which would spread the threshold, and no spin–orbit coupling, which would lower it for a heavy open-shell atom. It isn't the ion energy at which sputtering begins, since an ion passes on only part of its energy, and that has to be turned outwards.", "check_against_measurements": "Three thresholds in r²SCAN were checked against electron-beam damage. A threshold's largest part is the energy to free an atom, which was checked by 24 elements' cohesive energies, without zero-point or spin–orbit terms. In r²SCAN those are a mean of 0.36 eV (6%) off, and the differences between elements 0.51 eV (25%), of which 94% have the right sign. The three thresholds meet the marks that were set beforehand, and those differences miss theirs, of 20%. Neither check has a surface of this sort, so it's unchecked.", "slab": "Al₆₀F₄₀O₇₀, over 122 Å². The slab was cut from the bulk crystal, with 3 layers of five planes, of which the lowest is held. Some of the top layer's O were each exchanged for two F, at places that were sought with the learned potential PET-MAD and ranked in r²SCAN+rVV10. Its back has the same ending, which is held too. A search found a rearranged form of the unmodified surface that r²SCAN+rVV10 puts 1.62 eV a cell lower, which wasn't used. Its lattice is r²SCAN+rVV10's, from our DFT code. Its free atoms were relaxed in r²SCAN in VASP, to a largest force of 0.03 eV/Å.", "threshold_in_r²SCAN": {"eV": 20.2, "between_eV": [19.73, 20.59], "found": "as the middle of those two kicks, to within 2.1%", "the_O_leaves_just_above_it_as": "O", "ratio_to_the_frozen_removal_energy": 1.93}, "the_kicked_atoms": {"about": "In r²SCAN, before the kick. Bonds are judged by distance, up to 1.25 times the covalent radii's sum, but none is counted between a compound's cations, and only one for an H on a non-metal. Bader's charges scatter by about 0.1 e between like atoms.", "kicked_mass_Da": 16.0, "depth_of_the_O_under_the_highest_atom_Å": 2.41, "bonds_to_the_rest_Å": {"O–Al": [1.87, 1.88, 1.91, 2.0]}, "in_the_way": "Going straight, a kicked O would pass 1.67 Å from Al 144. They're 1.87 Å apart at rest, and their covalent radii sum to 1.87. So it probably has to squeeze past, and the threshold may not be a measure of its bonds alone.", "Bader_charges_e": {"the_kicked_O": -1.66, "mean_of_the_atoms_that_hold_it": {"Al": 2.51}}, "the_slab's_gap_on_these_k_points_eV": 6.21}, "frozen_removal_energy": {"about": "The energy to take the kicked atoms far away with every atom frozen, theirs and the slab's, as single points on the r²SCAN structure. The slab and the free atoms are each neutral, and each the lowest that a few starting spins led to. The other methods start from r²SCAN's electronic states, and only rVV10 has long-range dispersion. Nothing relaxes, so it's more than a desorption energy.", "eV": {"r²SCAN": 10.47, "r²SCAN+rVV10": 10.58, "PBEsol": 10.47, "RPBE": 9.41, "HSE06": 10.01}, "the_methods": "agree that it costs energy", "spread_eV": 1.17, "spread_%_of_r²SCAN's": 11.2, "moments_in_r²SCAN_μB": {"free O": 2, "the slab that is left": 0.0}}, "trials_in_r²SCAN": [{"kick_eV": 14.96, "outcome": "the O turned back", "after_fs": 33, "steps_calculated": 28, "highest_rise_Å": 1.82, "gained_by_changes_of_spin_state_eV": 0.01, "drift_of_the_total_energy_%_of_the_kick": 0.3}, {"kick_eV": 18.7, "outcome": "the O turned back", "after_fs": 528, "steps_calculated": 260, "highest_rise_Å": 5.1, "drift_of_the_total_energy_%_of_the_kick": 4.5}, {"kick_eV": 19.73, "outcome": "the O turned back", "after_fs": 245, "steps_calculated": 144, "highest_rise_Å": 4.84, "gained_by_changes_of_spin_state_eV": 1.19, "drift_of_the_total_energy_%_of_the_kick": 2.8}, {"kick_eV": 20.59, "outcome": "O leaves", "after_fs": 57, "steps_calculated": 57, "highest_rise_Å": 4.59, "kinetic_energy_along_the_normal_eV": 2.96, "binding_that_remains_eV": 0.15, "spare_eV": 2.76, "gained_by_changes_of_spin_state_eV": 0.12, "drift_of_the_total_energy_%_of_the_kick": 0.3}, {"kick_eV": 21.48, "outcome": "O leaves", "after_fs": 51, "steps_calculated": 56, "highest_rise_Å": 4.52, "kinetic_energy_along_the_normal_eV": 3.74, "binding_that_remains_eV": 0.17, "spare_eV": 3.52, "gained_by_changes_of_spin_state_eV": 0.14, "drift_of_the_total_energy_%_of_the_kick": 0.3}, {"kick_eV": 23.38, "outcome": "O leaves", "after_fs": 43, "steps_calculated": 55, "highest_rise_Å": 4.7, "kinetic_energy_along_the_normal_eV": 7.06, "binding_that_remains_eV": 0.14, "spare_eV": 7.13, "gained_by_changes_of_spin_state_eV": 0.08, "drift_of_the_total_energy_%_of_the_kick": -0.9}], "least_energy_of_a_particle_that_could_give_the_kick": {"about": "By the kinematics of one elastic head-on collision, from the r²SCAN threshold. They hold only for one direct hit from behind the atom, as by an electron that has crossed a thin foil, and aren't thresholds for a plasma's ions.", "an_ion_eV": {"He": 31.5, "Ne": 20.4, "Ar": 24.7, "Kr": 37.4, "Xe": 52.1}, "an_electron_keV": 130.0}, "tests_of_the_method": {"The frozen removal energy in r²SCAN on a shifted 2×2 mesh": {"eV": 10.49, "difference_eV": 0.02, "difference_%": 0.2}}, "structure": {"about": "In Å, with atoms counted from 0.", "cell": [[10.798, 0.0, 0.0], [0.674, 11.272, 0.0], [0.0, 0.0, 25.8]], "symbols": ["F", "F", "F", "F", "F", "F", "F", "F", "F", "F", "F", "F", "F", "F", "F", "F", "F", "F", "F", "F", "Al", "Al", "Al", "Al", "Al", "Al", "Al", "Al", "Al", "Al", "O", "O", "O", "O", "O", "O", "O", "O", "O", "O", "Al", "Al", "Al", "Al", "Al", "Al", "Al", "Al", "Al", "Al", "O", "O", "O", "O", "O", "O", "O", "O", "O", "O", "O", "O", "O", "O", "O", "O", "O", "O", "O", "O", "Al", "Al", "Al", "Al", "Al", "Al", "Al", "Al", "Al", "Al", "O", "O", "O", "O", "O", "O", "O", "O", "O", "O", "Al", "Al", "Al", "Al", "Al", "Al", "Al", "Al", "Al", "Al", "O", "O", "O", "O", "O", "O", "O", "O", "O", "O", "O", "O", "O", "O", "O", "O", "O", "O", "O", "O", "Al", "Al", "Al", "Al", "Al", "Al", "Al", "Al", "Al", "Al", "O", "O", "O", "O", "O", "O", "O", "O", "O", "O", "Al", "Al", "Al", "Al", "Al", "Al", "Al", "Al", "Al", "Al", "F", "F", "F", "F", "F", "F", "F", "F", "F", "F", "F", "F", "F", "F", "F", "F", "F", "F", "F", "F"], "positions": [[8.85, 0.266, 2.0], [7.095, 7.029, 2.0], [2.911, 9.284, 2.001], [9.453, 8.667, 2.001], [7.024, 4.159, 2.001], [0.482, 4.775, 2.001], [5.269, 10.922, 2.001], [0.411, 1.904, 2.001], [4.666, 2.52, 2.001], [2.84, 6.413, 2.001], [0.738, 9.731, 3.452], [8.594, 2.59, 3.452], [9.107, 5.222, 3.452], [11.023, 7.099, 3.452], [6.838, 9.353, 3.452], [4.922, 7.477, 3.452], [6.678, 0.714, 3.452], [1.98, 0.335, 3.452], [2.493, 2.968, 3.452], [4.409, 4.844, 3.452], [8.525, 0.551, 3.565], [6.77, 7.314, 3.565], [2.585, 9.569, 3.565], [9.871, 8.552, 3.565], [7.442, 4.043, 3.566], [10.954, 5.06, 3.566], [5.686, 10.806, 3.566], [4.34, 2.805, 3.566], [0.829, 1.789, 3.566], [3.258, 6.297, 3.566], [10.214, 0.896, 4.395], [8.458, 7.659, 4.395], [9.231, 10.152, 4.395], [4.273, 9.914, 4.395], [1.844, 5.405, 4.395], [6.802, 5.643, 4.395], [2.617, 7.898, 4.395], [6.029, 3.15, 4.395], [4.372, 1.134, 4.395], [10.986, 3.389, 4.395], [9.479, 2.585, 5.176], [11.045, 10.468, 5.176], [7.724, 9.348, 5.176], [5.294, 4.839, 5.176], [8.616, 5.959, 5.176], [6.187, 1.45, 5.176], [4.431, 8.213, 5.176], [1.11, 7.094, 5.176], [2.002, 3.704, 5.176], [2.865, 0.33, 5.176], [1.796, 1.802, 5.488], [10.84, 8.565, 5.488], [4.226, 6.311, 5.488], [10.433, 5.876, 5.489], [6.655, 10.82, 5.489], [8.41, 4.057, 5.489], [3.819, 3.622, 5.489], [6.248, 8.13, 5.489], [8.004, 1.367, 5.489], [2.063, 10.385, 5.489], [1.723, 6.666, 6.85], [10.092, 2.158, 6.85], [10.35, 10.745, 6.85], [8.337, 8.922, 6.85], [5.908, 4.413, 6.85], [4.152, 11.176, 6.851], [3.736, 8.49, 6.85], [5.493, 1.727, 6.85], [1.308, 3.98, 6.85], [7.922, 6.235, 6.85], [2.651, 9.948, 7.192], [11.021, 5.439, 7.192], [1.108, 2.052, 7.192], [7.722, 4.308, 7.192], [4.407, 3.185, 7.192], [8.592, 0.932, 7.191], [5.967, 11.071, 7.192], [10.152, 8.817, 7.192], [6.837, 7.694, 7.192], [3.538, 6.562, 7.192], [9.529, 4.603, 7.912], [1.159, 9.112, 7.911], [7.1, 0.094, 7.911], [2.915, 2.347, 7.911], [5.344, 6.857, 7.911], [1.231, 0.346, 7.911], [7.845, 2.602, 7.912], [6.089, 9.364, 7.911], [3.66, 4.856, 7.911], [10.274, 7.111, 7.912], [11.211, 10.783, 8.633], [1.28, 7.406, 8.633], [6.354, 1.764, 8.633], [8.783, 6.273, 8.632], [9.649, 2.897, 8.633], [5.465, 5.152, 8.632], [2.169, 4.017, 8.632], [7.894, 9.661, 8.632], [3.036, 0.642, 8.633], [4.598, 8.527, 8.633], [1.083, 5.477, 8.975], [7.696, 7.731, 8.975], [5.267, 3.222, 8.975], [7.28, 5.046, 8.976], [9.709, 9.555, 8.975], [3.511, 9.985, 8.975], [9.451, 0.969, 8.975], [0.666, 2.791, 8.975], [3.096, 7.3, 8.975], [4.851, 0.536, 8.976], [5.186, 8.093, 10.335], [6.941, 1.33, 10.336], [1.002, 10.348, 10.334], [9.372, 5.839, 10.336], [7.208, 9.913, 10.335], [4.778, 5.403, 10.335], [2.756, 3.584, 10.335], [2.349, 0.895, 10.336], [8.963, 3.149, 10.336], [0.594, 7.658, 10.337], [0.39, 5.754, 10.651], [1.28, 2.365, 10.651], [10.324, 9.131, 10.652], [7.895, 4.62, 10.652], [4.572, 3.502, 10.651], [7.002, 8.009, 10.651], [8.757, 1.246, 10.653], [5.465, 0.111, 10.653], [2.818, 10.264, 10.651], [3.709, 6.875, 10.652], [2.201, 6.069, 11.439], [8.816, 8.324, 11.439], [7.161, 6.307, 11.439], [10.571, 1.559, 11.437], [0.545, 4.052, 11.438], [6.385, 3.816, 11.438], [9.588, 10.816, 11.438], [4.631, 10.577, 11.438], [4.73, 1.799, 11.441], [2.975, 8.561, 11.438], [9.933, 3.156, 12.273], [8.177, 9.921, 12.271], [1.562, 7.667, 12.271], [8.847, 6.653, 12.27], [2.228, 4.397, 12.274], [5.748, 5.413, 12.271], [11.274, 11.161, 12.273], [3.317, 0.902, 12.272], [6.415, 2.145, 12.273], [4.66, 8.905, 12.271], [8.791, 4.62, 12.374], [11.221, 9.135, 12.374], [6.51, 8.753, 12.369], [8.265, 1.991, 12.373], [10.696, 6.504, 12.372], [6.359, 0.111, 12.374], [4.606, 6.876, 12.373], [2.174, 2.365, 12.375], [4.077, 4.248, 12.373], [2.327, 11.007, 12.373], [10.356, 3.026, 13.84], [8.524, 6.926, 13.844], [1.975, 7.56, 13.843], [8.588, 9.803, 13.843], [1.893, 4.684, 13.842], [3.726, 0.78, 13.844], [6.153, 5.295, 13.845], [10.276, 0.183, 13.842], [6.105, 2.434, 13.846], [4.346, 9.183, 13.845]], "held_atoms": [0, 1, 2, 3, 4, 5, 6, 7, 8, 9, 10, 11, 12, 13, 14, 15, 16, 17, 18, 19, 20, 21, 22, 23, 24, 25, 26, 27, 28, 29, 30, 31, 32, 33, 34, 35, 36, 37, 38, 39, 40, 41, 42, 43, 44, 45, 46, 47, 48, 49, 50, 51, 52, 53, 54, 55, 56, 57, 58, 59], "kicked_atoms": [130], "direction_of_the_kick": [0, 0, 1], "moves_of_over_0.2_Å_by_the_end_of_the_trial_at_20.59_eV": {"O 130": [0.94, 0.08, 4.59], "O 134": [0.07, 0.11, 0.18], "O 139": [0.0, -0.11, 0.2], "Al 142": [0.2, 0.18, 0.84], "Al 144": [-0.17, 0.0, 0.81], "F 162": [-0.44, 1.48, 0.23], "F 164": [-0.04, -1.42, 0.28]}}, "run_times": ["r²SCAN relaxation in VASP (170 atoms): 444 s on 32 vCPUs (Intel Xeon).", "single point in VASP (r²SCAN), 7 runs (169 to 170 atoms): 101 to 641 s each on 32 vCPUs (AMD EPYC, Intel Xeon).", "single points of a free atom or molecule in VASP, in several spin states (r²SCAN) (1 atoms): 37 s on 16 vCPUs (AMD EPYC).", "a leg of a r²SCAN trajectory in VASP, 16 runs (170 atoms): 2,302 to 4,858 s each on 32 vCPUs (AMD EPYC, Intel Xeon).", "single points in VASP (r²SCAN, r²SCAN+rVV10, PBEsol, RPBE), 2 runs (169 to 170 atoms): 149 to 341 s each on 32 vCPUs (Intel Xeon).", "single points of a free atom or molecule in VASP, in several spin states (r²SCAN, r²SCAN+rVV10, PBEsol, RPBE) (1 atoms): 45 s on 16 vCPUs (AMD EPYC).", "r²SCAN single point in VASP, with Bader's charges by critic2 (170 atoms): 130 s on 32 vCPUs (AMD EPYC).", "single points in VASP (r²SCAN, HSE06), 2 runs (169 to 170 atoms): 964 to 1,095 s each on 32 vCPUs (AMD EPYC, Intel Xeon).", "single points of a free atom or molecule in VASP, in several spin states (r²SCAN, HSE06) (1 atoms): 55 s on 16 vCPUs (AMD EPYC)."]}